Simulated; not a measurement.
{"step": "Al(acac)I* → AlI* + acac*", "abbreviations": {"acac": "acetylacetonate, C5H7O2"}, "face": "CoAl(110)", "about": "Part of a network of reactions for the thermal atomic layer deposition of CoAl on itself. The slab was cut from the crystal at rev-vdW-DF2's lattice (a = 2.839 Å), and is 6.2 Å thick, with its lowest 50% of atoms held and Al and Co outermost. It's the face that NiAl and RhAl have lowest in rev-vdW-DF2, and its surface energy is 5% above that of CoAl's own lowest, (210), at the middle of the film's range of chemical potentials. In rev-vdW-DF2's tests of this slab with Cl, CO and an adatom, a finer k-mesh than the energies' moved an energy of adsorption by up to 0.02 eV (0.8%), a wider cell (where the site was the same) by 0.006 eV (0.3%), and more held layers by 0.04 eV (1.9%), where the percentages are of those energies' mean size. The clean slab has no moment in rev-vdW-DF2, but r²SCAN+rVV10 has a magnetic state that is 41 meV an atom lower, which isn't used.", "method": "Plane-wave PAW DFT in our DFT code. rev-vdW-DF2 made the structures and vibrations, from starts that learned potentials proposed, and r²SCAN+rVV10, optB88-vdW and RPBE are single points on those structures. optB88-vdW is close kin to rev-vdW-DF2, so their agreement shows little, and RPBE has no dispersion, so it binds large fragments too weakly. A star marks what is adsorbed. Each fragment is alone in its cell on a clean face, where a film that grows is crowded and rough. Energies are electronic, with no zero-point energy unless they say so. The slab is Al32Co32, with its lowest 32 atoms held, in a cell of 0.91 nm² by 22.5 Å, with a dipole correction. Its k-mesh is 2×2 shifted for structures and 3×3 shifted for energies, which are extrapolated from a Gaussian smearing of 0.2 eV. Each energy had a search for lower electronic states. rev-vdW-DF2's also tested for a magnet, and the other methods have spin only where it found one. Wavenumbers are with the slab held still, so by the reduced mass the stretch of a bond to one of its atoms is too low, by up to about half where that atom is much the lighter. Reactants and products are each at their lowest found, and apart, from runs that aren't among those timed here. Atoms count as bonded within 1.22 times the sum of their covalent radii plus 0.1 Å, and hollows of different stacking aren't told apart.", "search": "The learned potential PET-MAD began 32 scans, and refined the lowest. Another learned potential climbed from 32 copies of the lowest tops. DFT tried 1 of the lowest paths, and a lower one may exist. Moves between sites and conformers are taken to be faster than the step. One calculator jumped between all these structures, which is the likely cause of any warning on its trajectory's energy.", "known_errors": ["Against 15 barriers of small molecules on Ru, Rh, Ir and NiAl, derived from measurements (three are those of functionals that match molecular beams, one of them RPBE), the mean absolute error was 0.41 eV (46% of the mean size) in rev-vdW-DF2, 0.50 (55%) in r²SCAN+rVV10, 0.35 (39%) in optB88-vdW and 0.16 (18%) in RPBE. On average rev-vdW-DF2 put the 7 from the gas 0.56 eV (77%) too low, the 5 splittings on the surface 0.29 eV (31%) too low and the 3 recombinations 0.28 eV (22%) too high. In rev-vdW-DF2, 29 differences between them of over 0.2 eV (0.87 on average) were 58% off, and 86% had the right sign. So rev-vdW-DF2 missed our pass mark (0.2 eV and 25%, with differences under 50% off and 85% right in sign). RPBE met it. Trends between faces are barely tested. No measured case had a halogen, a precursor or a large ligand, or was on Mo or a silicide.", "In all 26 whole reactions that were checked against tabulated enthalpies (of metal halides, carbonyls and RuO₄), all four methods put the way from the gaseous precursor to the film too far uphill, by a mean 1.6 to 1.9 eV a molecule (47% to 57% of the mean size). Their spread doesn't show this error, and how it's shared among the steps is unknown.", "A random 162 steps were searched again on PET-MAD alone, about three times as hard and from another seed. In rev-vdW-DF2 its top was over 0.1 eV lower (about 14% of a typical barrier) in 24, and that much higher in 11. Only 10 of the lower ones were converged saddles that lead to the products, and those were at most 0.5 eV lower.", "As a test of the program alone, VASP made r²SCAN+rVV10 single points on the same structures for 1099 steps of smaller fragments without spin. Its barriers differed from our DFT code's by a mean 0.004 eV (0.6% of their mean size), and by at most 0.03."], "outcome": "The top is a saddle that was converged on DFT's forces, with a negative curvature along its mode. DFT relaxations from its two sides gave the structures before and after it. Those could stop at 0.05 eV/Å, so either may be a shelf and no true minimum. It's the highest point of a path of several stages, not all of which DFT followed.", "top_above_the_reactants_eV": {"rev-vdW-DF2": 0.9, "r²SCAN+rVV10": 0.95, "optB88-vdW": 1.06, "RPBE": 1.73, "range": "0.83 eV, 72% of their mean size (0.16 eV without RPBE)"}, "reaction_energy_eV": {"rev-vdW-DF2": 0.62, "r²SCAN+rVV10": 0.49, "optB88-vdW": 0.82, "RPBE": 1.27, "range": "0.78 eV, 98% of their mean size (0.33 eV without RPBE)", "signs": "agree"}, "rates": {"about": "By transition-state theory, at kT/h over the highest in free energy of the top and the two sides, with no tunnelling, diffusion or count of equivalent paths. Where two fragments meet, a constant is per site, and is to be multiplied by both coverages. The adsorbate's atoms vibrate harmonically on a rigid slab, with imaginary modes and those under 50 cm⁻¹ raised to that, which understates the entropy of what is loosely bound.", "°C": [200, 300, 400], "forward": {"rev-vdW-DF2_zero_point_change_to_the_top_eV": -0.07, "rev-vdW-DF2_prefactor_over_the_top_at_300_°C_per_s": "6.3e+10", "log10_rate_constant_per_s": {"rev-vdW-DF2": [1.9, 3.5, 4.6], "r²SCAN+rVV10": [1.4, 3.1, 4.2], "optB88-vdW": [0.3, 2.1, 3.4], "RPBE": [-6.9, -3.8, -1.6], "range": [8.8, 7.3, 6.2], "range_without_RPBE": [1.6, 1.4, 1.2]}}, "backward": {"rev-vdW-DF2_zero_point_change_to_the_top_eV": -0.01, "rev-vdW-DF2_prefactor_over_the_top_at_300_°C_per_s": "7.3e+12", "log10_rate_constant_per_s": {"rev-vdW-DF2": [9.9, 10.4, 10.8], "r²SCAN+rVV10": [8.1, 9.0, 9.6], "optB88-vdW": [10.4, 10.9, 11.2], "RPBE": [8.0, 8.9, 9.5], "range": [2.4, 2.0, 1.7], "range_without_RPBE": [2.3, 1.9, 1.6]}}}, "in_rev-vdW-DF2": {"apart": {"Al(acac)I*": "Al to 1 Co; I to 1 Co", "AlI*": "Al to 2 Al and 2 Co", "acac*": "C to 1 Co (×2); O to 1 Al and 1 Co (×2); C to 1 Al and 1 Co"}, "along_the_path": {"before": {"eV_against_the_top_on_the_structures_mesh": -0.3, "parting_Al1–O15_Å": 1.83, "bonded": "Al to 2 Al and 2 Co; C to 1 Co (×3); O to 1 Al and 1 Co; O to 1 Al"}, "top": {"eV_against_the_top_on_the_structures_mesh": 0.0, "parting_Al1–O15_Å": 2.35, "bonded": "Al to 2 Al and 2 Co; C to 1 Co (×3); O to 2 Al and 1 Co; O to 2 Al"}, "after": {"eV_against_the_top_on_the_structures_mesh": -0.03, "parting_Al1–O15_Å": 2.83, "bonded": "Al to 2 Al and 2 Co; C to 1 Co (×3); O to 2 Al and 1 Co; O to 2 Al"}}, "at_the_top": {"bonds_to_the_slab_Å": {"Al1–Co(s)": [2.35, 2.42], "Al1–Al(s)": [2.68, 2.78], "C6–Co(s)": [1.99], "O7–Co(s)": [1.98], "O7–Al(s)": [2.03, 2.14], "C8–Co(s)": [2.12], "C10–Co(s)": [2.0], "O15–Al(s)": [2.0, 2.13]}, "own_bonds_Å": {"C2–C6": 1.5, "C6–O7": 1.38, "C6–C8": 1.47, "C8–C10": 1.44, "C10–C11": 1.51, "Al1–O15": 2.35, "C10–O15": 1.44, "Al1–I16": 2.51}, "bader_charge_e": -1.18, "bader_charges_e": {"Al1": 1.51, "C2": 0.03, "C6": 0.39, "O7": -1.29, "C8": -0.19, "C10": 0.29, "C11": 0.04, "O15": -1.38, "I16": -0.72}, "work_function_eV": {"clean": 5.0, "with_it": 4.53}, "d_band_centre_of_the_bonded_atoms_when_clean_eV": -0.72, "largest_move_of_a_slab_atom_Å": 0.3, "wavenumbers_cm-1": "16 24 29 97 101 104 127 167 187 211 230 241 259 275 286 362 379 419 426 445 490 554 631 730 796 891 925 984 1002 1017 1054 1157 1205 1222 1349 1356 1383 1415 1415 1422 1424 2909 2913 2979 2983 2998 3015 3016", "structure_Å": "Al1 0.00 0.00 1.73; C2 4.95 -0.91 2.87; H3 5.36 0.08 2.63; H4 4.40 -0.85 3.82; H5 5.78 -1.62 2.99; C6 4.02 -1.37 1.78; O7 3.16 -0.40 1.29; C8 3.46 -2.73 1.84; H9 4.09 -3.41 2.41; C10 2.06 -3.09 1.85; C11 1.57 -4.06 2.89; H12 1.43 -3.52 3.85; H13 0.60 -4.51 2.61; H14 2.29 -4.87 3.04; O15 1.09 -2.07 1.54; I16 -0.36 0.25 4.21; Al(s) -1.61 1.36 -0.09; Al(s) 1.74 -1.03 -0.03; Co(s) 0.85 1.24 -0.17; Co(s) -0.79 -0.95 -0.27; Co(s) 4.30 -1.07 -0.17; Al(s) 3.34 1.31 0.02; Co(s) 2.72 -3.48 0.00; Al(s) 0.12 -3.24 0.06"}}, "doubts": ["Some of these results are doubtful; see the notes after them."], "notes_on_the_results": {"doubts": ["Al(acac)I* has a pose 0.30 eV lower in rev-vdW-DF2 that counts as broken, though its Al–I distance is only 3.44 Å, so its energy depends on where a bond is taken to end.", "On a rigid slab the saddle has no imaginary mode, so its lowest one is left out of the rates."]}, "run_times": ["a search for a fragment's poses with the learned potential PET-MAD (80 atoms): 779 s on 16 vCPUs (AMD EPYC).", "a search for a step's saddles with the learned potential PET-MAD (80 atoms): 1,824 s on 16 vCPUs (AMD EPYC).", "rev-vdW-DF2 search for a saddle and its ends in our DFT code, with the learned potential PET-MAD choosing the steps, 2 runs (80 atoms): 285 to 301 s each on 16 vCPUs (AMD EPYC, Intel Xeon).", "rev-vdW-DF2 relaxation of a slab in our DFT code (64 atoms): 17 s on 16 vCPUs (AMD EPYC).", "rev-vdW-DF2 single point on a slab in our DFT code, with a search for lower electronic states, 3 runs (64 to 80 atoms): 11 to 299 s each on 16 vCPUs (AMD EPYC).", "r²SCAN+rVV10 single point on a slab in our DFT code, with a search for lower electronic states, 2 runs (64 to 80 atoms): 62 to 109 s each on 16 vCPUs (AMD EPYC, Intel Xeon).", "optB88-vdW single point on a slab in our DFT code, with a search for lower electronic states, 2 runs (64 to 80 atoms): 23 to 33 s each on 16 vCPUs (AMD EPYC).", "RPBE single point on a slab in our DFT code, with a search for lower electronic states, 2 runs (64 to 80 atoms): 15 to 36 s each on 16 vCPUs (AMD EPYC, Intel Xeon).", "searches for saddles and their ends with a learned potential, and not DFT (80 atoms): 30 s on one shared H100.", "rev-vdW-DF2 force constants of an adsorbate by finite differences in our DFT code, 3 runs (80 atoms): 381 to 487 s each on 16 vCPUs (AMD EPYC)."]}